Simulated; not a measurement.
{"formula": "Zr2Rh3Cd", "space_group": "P-3m1", "property": "optical response and colour of a metal", "method": {"name": "r²SCAN", "program": "dft", "known_error": "In our tests on 21 metals, its reflectance near 633 nm missed the measured one by 4 percentage points in the median, but by 19 to 28 in copper, TiN and AuAl₂, and in an earlier test by 38 in VN."}, "notes": ["The spectrum is that of independent particles, without local fields or spin–orbit coupling. The free electrons' damping isn't calculated, but taken as 0.1 eV. The transitions between bands are smeared by 0.1 eV, and their lifetimes, which would smooth peaks and dips, are left out.", "A reflectance is a flat surface's at normal incidence, and the colour is that of its mirror reflection in daylight. They and ε are means over polarisations. The film is free-standing and has that mean ε, and the sunlight is AM1.5G. The sphere is far smaller than the wavelength, and a value for a range is a mean over photon energy. The dip is the lowest clear local minimum from 390 to 750 nm, and its place is only rough.", "The lowest plasmon is taken as the first energy at which ε₁ rises through zero with an ε₂ under 2, or under 5 if that zero is sharp. The strongest peak of energy loss can lie far higher. Over 8 eV ε₁ often grazes zero, so the plasmon can be many eV wide, and another zero could have counted. Its energy hasn't been tested against measurement."], "structure": {"cell": {"a": 4.589, "c": 5.612}, "sites": [["Zr", "2d", "1/3", "2/3", 0.1879], ["Rh", "1a", 0, 0, 0], ["Rh", "2d", "1/3", "2/3", 0.7029], ["Cd", "1b", 0, 0, 0.5]], "relaxed_in": "r²SCAN", "starting_structure": "a guess, made by putting other elements into another crystal's structure, and relaxing or resizing it with learned potentials"}, "values": {"unscreened_plasma_energy_of_free_electrons_eV": 4.15, "least_unscreened_plasma_energy_over_polarisations_eV": 3.69, "polarisation_of_plasmon_and_onset": "across c", "lowest_plasmon_eV": 13.07, "interband_onset_eV": null, "reflectance_percent": {"450 nm": 44, "550 nm": 46, "633 nm": 47, "650 nm": 48}, "permittivity_at_633_nm": {"ε1": 2.8, "ε2": 17}, "dip_in_reflectance": {"wavelength_nm": 430, "reflectance_percent": 44}, "interband_ε2": {"0.5 eV": 50, "0.75 eV": 25, "1 eV": 23, "1.25 eV": 19, "1.5 eV": 21, "2 eV": 16, "3 eV": 16, "5 eV": 12}, "colour_CIELAB": {"L*": 73, "a*": 1, "b*": 1, "C*": 2}, "sunlight_absorbed_by_an_opaque_piece_percent": 48, "daylight_through_a_10_nm_film_percent": 29, "width_of_hyperbolic_range_eV": 0.0, "absorption_of_a_small_sphere_in_water_um2_per_um3": {"400 to 700 nm": 12, "700 to 1350 nm": 6.4}, "mean_interband_ε2_from_800_to_2500_nm": 25}, "ground_state": {"method": "r²SCAN", "program": "dft", "energy_above_hull_meV_per_atom": 0, "magnetic_order": "none"}, "notes_on_the_results": {"notes": ["The free electrons' plasma energy is 4.15 eV (4.4 across c and 3.7 along c). The plasmon is given for light polarised across c, where the crystal conducts best. That polarisation's ε₁ first rises through zero at 1.23 eV, but with an ε₂ of 18 that is too damped to count as a plasmon. The lowest zero that is sharp, or has little loss, is the plasmon at 13.07 eV.", "Up to 8 eV, the mean ε₂ of the transitions between bands has a local peak of 21 at 4.1 eV. For light polarised across c, the ε₂ of the transitions between bands is already over 1 at 0.3 eV, the lowest energy that is looked at, so no onset is given. A clear window, in which it stays under 1 just above the plasmon, is looked for only where the plasmon lies under 5 eV.", "At 633 nm, by axis, ε is 5.7 + 13i across c and −2.9 + 25i along c. Depending on the polarisation, it reflects 41% across c and 59% along c, a contrast of 18 points.", "The absorption of a small sphere of it in water has no strong, clear peak between 0.5 and 5 eV, but rises to 43 μm² per μm³ by 5 eV. The sphere's plasmon needs ε₁ near −3.5 and a small ε₂.", "From 1.84 eV to 2.39 eV, ε₁ is negative for one polarisation and positive for another, and that is the widest of several such stretches. But to count as hyperbolic it has to be larger in size than ε₂ in both, and no such range is 0.05 eV wide. Within that stretch it comes nearest at 2.04 eV, where ε is 7.0 + 12i across c and −2.9 + 22i along c."]}, "run_times": {"this_property": ["r²SCAN single point with independent-particle optics (6 atoms, 800 k-points, 105 bands, k·p interpolation between the k-points): 84 s on 4 vCPUs (Intel Xeon)."]}}